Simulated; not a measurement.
{"material": "amorphous SiO₂/largely crystalline HfO₂ with an oxide layer of 50% B and 50% Ca", "family": "dipole layers between amorphous silica and largely crystalline hafnia", "design": {"dopant": "Ca", "codopant": "B", "share": 50}, "added_cations_1e14_per_cm2": {"B": 3.63, "Ca": 3.63}, "method": "Learned potentials made this structure. NEP89 quenched the two films, and PET-MAD relaxed them, and then, with every mass set to 25 u, melted the middle of the stack at 5000 K, held it at 3200 K for 4.5 ps, cooled it to 1400 K in 9 ps and then to 100 K, and relaxed it. r²SCAN at 500 eV (PAW, Γ point, dipole correction) then relaxed it for up to 12 steps, towards 0.12 eV/Å. Atoms tagged 0 stayed where the potentials put them, and those tagged 2 moved as one body. The undoped stacks' and crystalline oxides' values were calculated beforehand in the DFT code, with the same PAW files. A threshold shift is the vacuum step of a blank, which is the same stack with a layer of HfO₂, less this stack's.", "check_against_measurements": "This method missed its check: for six elements, differences between mean shifts were 0.32 V off, where 0.25 was allowed and predicting no change gives 0.44. That supports a large change's direction, and not its size. The other quantities are unchecked. No measured shift was compared for B. No measured shift was compared for Ca.", "limits": "There is no silicon channel, gate metal or fixed charge, and the layer was put at the interface by hand. The potentials have no explicit long-range electrostatics. PET-MAD's energies favour large dipoles more than r²SCAN's do, so it probably exaggerates differences between layers. The slab's free faces can set its gap. The melt's height is fixed by an assumed volume for each oxide, which the added thickness mostly repeats.", "note": "This is one small glass. Its step scatters from glass to glass by 0.6 to 1.2 V, depending on the layer, so only the mean of many is a prediction. A state's shares are as the DFT code divides it among the atoms, and another division would give other shares.", "zero_of_the_shifts": "The blank only adds HfO₂ to HfO₂, which should shift nothing, yet its vacuum step lies 0.26 ± 0.05 V from that of the stack with no layer, for an unknown cause. So the zero of these shifts is unsure by about that much, and those from the blank were mostly more negative than the measured ones.", "threshold_shift_of_all_cells_V": {"mean": -0.657, "standard_error": 0.076, "cells": 128, "mean_from_the_stack_with_no_layer": -0.392}, "r2SCAN": {"vacuum_step_hafnia_less_silica_eV": -1.024, "slab_gap_eV": 4.004, "highest_filled_state_shares": {"O": 0.94, "Si": 0.01, "Hf": 0.0, "B": 0.04, "Ca": 0.01}, "lowest_empty_state_shares": {"O": 0.4, "Si": 0.0, "Hf": 0.6, "B": 0.0, "Ca": 0.0}, "threshold_shift_V": -0.671, "largest_force_left_eV_per_angstrom": 0.118, "dopants": {"B": {"effective_coordination_number": 2.88, "oxygen_bond_angstrom": 1.367, "share_of_its_oxygens_on_Si": 0.5, "share_of_its_oxygens_on_Hf": 0.25}, "Ca": {"effective_coordination_number": 4.67, "oxygen_bond_angstrom": 2.384, "share_of_its_oxygens_on_Si": 0.56, "share_of_its_oxygens_on_Hf": 0.44}}, "Si_O_Si_bridges": 41, "oxygens_on_one_Si": 14, "O_O_bonds": 0}, "structure_from_the_learned_potentials": {"cell_angstrom": [10.5, 10.5, 29.0], "elements": "O O O O O Si Si O O O O O O O Si O O Si O O O Si Si Si Si O O Si O O O Si O Si O O O O O O O Si O O O Si O Si O O Si Si O O Si O Si O O Si Si O O O Si O Si O O Si O Si O O O O Hf Hf O Hf Hf O O O O O O O O Hf O O Hf Hf O Hf O Hf Hf O O O Hf O Hf Hf O Hf O Hf O O O O Hf O Hf Hf O Hf O Hf O Hf O O O O O O O O O O O O O O O Hf Hf Hf O O O B B O Ca B O Ca O O O Ca O B O O O Ca", "tags": "000100001100000111100001011101001111100100100110101111101101001110011110211212212211111222212122211111211222112122121222111211122212112221212112111111111111111111", "positions_angstrom": [[8.595, 2.858, 5.402], [7.49, 2.323, 7.713], [4.572, 2.184, 7.997], [1.641, 7.919, 11.661], [8.938, 7.068, 8.654], [7.246, 3.088, 6.304], [4.482, 1.883, 6.408], [7.182, 4.684, 6.586], [4.001, 0.173, 15.662], [5.151, 0.257, 9.418], [0.291, 10.341, 8.067], [3.583, 8.041, 5.95], [9.866, 8.601, 6.361], [5.073, 6.066, 6.515], [10.054, 2.414, 6.005], [7.299, 3.583, 12.348], [0.885, 3.094, 16.025], [5.08, 1.9, 9.528], [4.108, 1.976, 10.922], [5.875, 2.416, 5.724], [7.478, 7.368, 6.552], [3.532, 6.531, 6.554], [8.811, 2.454, 8.635], [2.917, 8.862, 11.99], [6.568, 6.095, 7.089], [8.709, 3.584, 9.772], [2.468, 0.513, 9.776], [2.334, 4.107, 11.742], [2.935, 6.519, 8.075], [3.038, 4.598, 10.297], [10.207, 0.818, 5.667], [3.209, 9.513, 6.538], [1.193, 5.229, 12.08], [9.034, 8.43, 11.399], [9.798, 6.987, 11.534], [2.594, 0.003, 12.268], [8.978, 1.128, 9.536], [2.65, 5.409, 5.741], [6.499, 6.269, 8.71], [5.906, 1.372, 14.508], [4.184, 0.282, 6.163], [2.167, 3.931, 6.282], [1.075, 6.107, 9.681], [8.343, 9.506, 8.179], [10.048, 2.59, 7.615], [7.694, 6.713, 9.718], [3.31, 4.004, 12.997], [9.527, 10.202, 9.077], [6.211, 2.948, 10.065], [0.786, 3.398, 5.578], [0.83, 6.574, 11.226], [2.609, 1.263, 11.194], [9.904, 9.36, 10.386], [3.836, 8.876, 10.642], [0.024, 4.519, 16.082], [2.064, 4.099, 7.916], [3.709, 9.966, 9.469], [1.083, 5.754, 16.024], [1.741, 9.798, 5.943], [7.458, 3.873, 10.79], [8.673, 8.107, 7.385], [3.147, 9.31, 8.14], [7.534, 5.495, 10.763], [3.693, 8.097, 13.159], [7.39, 8.165, 16.096], [3.262, 2.797, 5.877], [2.335, 5.307, 8.987], [7.619, 8.032, 10.675], [6.37, 9.544, 16.1], [5.43, 10.371, 14.987], [6.766, 6.677, 16.226], [0.245, 10.005, 6.477], [4.091, 2.745, 23.531], [5.174, 9.795, 19.962], [10.492, 7.925, 17.935], [1.65, 2.744, 23.592], [9.181, 0.989, 19.472], [2.799, 4.494, 23.166], [9.299, 7.993, 21.577], [1.189, 9.551, 18.054], [0.211, 6.243, 22.067], [9.34, 9.749, 23.527], [5.405, 8.017, 18.162], [10.469, 6.198, 19.855], [2.696, 6.218, 19.687], [2.711, 9.847, 19.375], [2.465, 4.468, 17.853], [9.339, 2.748, 23.53], [6.898, 2.746, 23.584], [2.798, 0.994, 23.165], [6.579, 0.996, 21.766], [7.994, 2.729, 19.756], [8.045, 4.495, 23.158], [3.81, 4.47, 19.458], [1.65, 9.742, 23.59], [0.212, 2.745, 22.061], [9.302, 1.002, 21.574], [1.286, 2.726, 18.128], [3.895, 1.034, 19.435], [7.942, 9.728, 19.793], [5.178, 6.172, 19.91], [1.787, 10.111, 16.235], [2.798, 7.992, 23.167], [5.216, 2.77, 19.916], [1.313, 6.258, 18.15], [5.461, 6.246, 22.057], [6.575, 4.496, 21.767], [8.046, 7.995, 23.159], [8.894, 9.209, 12.768], [6.586, 2.734, 18.27], [4.051, 0.996, 21.58], [7.98, 8.458, 17.598], [6.899, 6.246, 23.583], [4.092, 9.748, 23.537], [9.118, 8.039, 19.441], [4.05, 8.0, 21.58], [3.851, 7.979, 19.435], [8.048, 0.996, 23.157], [1.327, 0.995, 21.776], [0.214, 9.743, 22.06], [7.922, 6.394, 19.525], [9.057, 4.529, 19.471], [2.677, 2.667, 19.639], [5.461, 2.745, 22.058], [5.322, 3.669, 14.846], [10.331, 4.481, 17.811], [10.498, 2.811, 19.833], [1.325, 4.496, 21.78], [1.652, 6.243, 23.598], [4.094, 6.246, 23.534], [10.478, 9.721, 19.876], [6.9, 9.746, 23.585], [5.523, 9.434, 13.697], [6.948, 2.613, 16.228], [9.296, 4.502, 21.575], [4.048, 4.5, 21.577], [9.34, 6.245, 23.538], [7.867, 0.98, 17.934], [1.327, 7.99, 21.778], [6.514, 9.846, 18.363], [5.46, 9.747, 22.061], [6.389, 6.092, 18.181], [2.817, 1.363, 17.43], [6.577, 7.997, 21.768], [2.512, 7.874, 17.843], [5.068, 8.09, 13.48], [6.028, 2.596, 15.266], [5.79, 7.014, 13.615], [7.277, 5.404, 14.23], [8.77, 9.343, 14.138], [9.183, 4.41, 15.267], [9.123, 1.758, 15.878], [1.702, 2.563, 11.509], [8.342, 8.159, 14.804], [5.345, 1.004, 18.039], [3.079, 4.434, 15.27], [5.162, 4.459, 17.923], [2.865, 0.392, 16.394], [7.671, 4.48, 18.001], [8.98, 10.459, 14.79], [0.097, 0.986, 17.945], [5.248, 2.844, 12.72]]}, "structure_after_r2SCAN": {"cell_angstrom": [10.5, 10.5, 29.0], "elements": "O O O O O Si Si O O O O O O O Si O O Si O O O Si Si Si Si O O Si O O O Si O Si O O O O O O O Si O O O Si O Si O O Si Si O O Si O Si O O Si Si O O O Si O Si O O Si O Si O O O O Hf Hf O Hf Hf O O O O O O O O Hf O O Hf Hf O Hf O Hf Hf O O O Hf O Hf Hf O Hf O Hf O O O O Hf O Hf Hf O Hf O Hf O Hf O O O O O O O O O O O O O O O Hf Hf Hf O O O B B O Ca B O Ca O O O Ca O B O O O Ca", "tags": "000100001100000111100001011101001111100100100110101111101101001110011110211212212211111222212122211111211222112122121222111211122212112221212112111111111111111111", "positions_angstrom": [[8.595, 2.858, 5.402], [7.49, 2.323, 7.713], [4.572, 2.184, 7.997], [1.776, 7.883, 11.762], [8.938, 7.068, 8.654], [7.246, 3.088, 6.304], [4.482, 1.883, 6.408], [7.182, 4.684, 6.586], [4.498, 0.184, 15.571], [5.177, 0.244, 9.392], [0.291, 10.341, 8.067], [3.583, 8.041, 5.95], [9.866, 8.601, 6.361], [5.073, 6.066, 6.515], [10.054, 2.414, 6.005], [7.467, 3.544, 12.328], [1.425, 3.167, 15.889], [5.116, 1.884, 9.514], [4.174, 1.956, 10.914], [5.875, 2.416, 5.724], [7.478, 7.368, 6.552], [3.532, 6.531, 6.554], [8.811, 2.454, 8.635], [3.073, 8.826, 12.019], [6.568, 6.095, 7.089], [8.754, 3.612, 9.736], [2.502, 0.496, 9.82], [2.466, 4.095, 11.745], [2.935, 6.519, 8.075], [3.079, 4.577, 10.262], [10.207, 0.818, 5.667], [3.209, 9.513, 6.538], [1.32, 5.205, 12.121], [9.12, 8.419, 11.377], [9.901, 6.997, 11.604], [2.75, -0.031, 12.301], [8.97, 1.126, 9.542], [2.65, 5.409, 5.741], [6.499, 6.269, 8.71], [6.391, 1.316, 14.38], [4.184, 0.282, 6.163], [2.167, 3.931, 6.282], [1.117, 6.118, 9.735], [8.343, 9.506, 8.179], [10.048, 2.59, 7.615], [7.702, 6.709, 9.716], [3.538, 4.01, 12.922], [9.527, 10.202, 9.077], [6.263, 2.921, 10.08], [0.786, 3.398, 5.578], [0.936, 6.564, 11.299], [2.69, 1.236, 11.239], [9.973, 9.303, 10.315], [3.895, 8.841, 10.612], [0.53, 4.573, 15.951], [2.064, 4.099, 7.916], [3.731, 9.951, 9.467], [1.577, 5.821, 15.897], [1.741, 9.798, 5.943], [7.525, 3.867, 10.776], [8.673, 8.107, 7.385], [3.147, 9.31, 8.14], [7.559, 5.488, 10.757], [3.946, 8.085, 13.133], [7.885, 8.16, 15.974], [3.262, 2.797, 5.877], [2.335, 5.307, 8.987], [7.685, 8.011, 10.698], [6.86, 9.528, 15.959], [5.888, 10.33, 14.863], [7.273, 6.672, 16.095], [0.245, 10.005, 6.477], [4.686, 2.797, 23.389], [5.758, 9.851, 19.816], [11.046, 7.994, 17.802], [2.244, 2.796, 23.45], [9.739, 1.043, 19.327], [3.393, 4.546, 23.024], [9.893, 8.045, 21.435], [1.753, 9.612, 17.938], [0.805, 6.295, 21.925], [9.934, 9.801, 23.385], [5.957, 8.059, 18.032], [11.052, 6.242, 19.711], [3.271, 6.273, 19.539], [3.284, 9.898, 19.256], [3.02, 4.528, 17.716], [9.933, 2.8, 23.388], [7.492, 2.798, 23.442], [3.392, 1.045, 23.023], [7.173, 1.048, 21.624], [8.56, 2.769, 19.605], [8.639, 4.547, 23.016], [4.376, 4.522, 19.318], [2.244, 9.794, 23.448], [0.807, 2.797, 21.919], [9.896, 1.054, 21.432], [1.843, 2.782, 17.993], [4.465, 1.087, 19.301], [8.516, 9.778, 19.634], [5.757, 6.221, 19.78], [2.262, 10.168, 16.082], [3.392, 8.044, 23.025], [5.798, 2.818, 19.767], [1.866, 6.32, 18.014], [6.055, 6.298, 21.915], [7.169, 4.548, 21.626], [8.64, 8.047, 23.017], [9.001, 9.339, 12.657], [7.143, 2.788, 18.116], [4.645, 1.048, 21.438], [8.503, 8.454, 17.461], [7.493, 6.298, 23.441], [4.686, 9.8, 23.395], [9.684, 8.088, 19.308], [4.644, 8.052, 21.438], [4.414, 8.035, 19.299], [8.642, 1.048, 23.015], [1.921, 1.047, 21.634], [0.808, 9.795, 21.918], [8.503, 6.438, 19.406], [9.624, 4.572, 19.339], [3.251, 2.722, 19.494], [6.055, 2.797, 21.916], [5.635, 3.55, 14.772], [10.873, 4.523, 17.674], [11.076, 2.874, 19.696], [1.919, 4.548, 21.638], [2.246, 6.295, 23.456], [4.688, 6.298, 23.392], [11.055, 9.776, 19.737], [7.494, 9.798, 23.443], [5.848, 9.364, 13.599], [7.443, 2.664, 16.04], [9.89, 4.553, 21.433], [4.642, 4.552, 21.435], [9.934, 6.297, 23.397], [8.421, 1.035, 17.777], [1.921, 8.042, 21.636], [7.074, 9.897, 18.216], [6.054, 9.798, 21.92], [6.963, 6.137, 18.076], [3.333, 1.378, 17.315], [7.171, 8.049, 21.626], [3.066, 7.941, 17.713], [5.326, 8.033, 13.441], [6.463, 2.544, 15.136], [6.017, 6.936, 13.602], [7.607, 5.346, 14.151], [9.125, 9.41, 14.03], [9.68, 4.439, 15.151], [9.654, 1.813, 15.733], [1.81, 2.548, 11.584], [8.827, 8.18, 14.681], [5.894, 1.049, 17.885], [3.518, 4.52, 15.178], [5.729, 4.518, 17.791], [3.352, 0.426, 16.268], [8.237, 4.525, 17.871], [9.416, 10.5, 14.691], [0.643, 1.05, 17.814], [5.426, 2.747, 12.674]]}, "run_times": ["melt and quench of 2 cells with the learned potential PET-MAD, 64 runs (162 atoms): 2,116 to 6,489 s each on 4 vCPUs (AMD EPYC, Intel Xeon).", "r²SCAN relaxation, 128 runs (162 atoms): 113 to 1,052 s each on 16 vCPUs (AMD EPYC, Intel Xeon).", "HSE06 single point, 4 runs (162 atoms): 430 to 796 s each on 16 vCPUs (AMD EPYC, Intel Xeon)."]}